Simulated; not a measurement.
{"material": "amorphous SiO₂/largely crystalline HfO₂ with an oxide layer of Y, at 10.9×10¹⁴ cations/cm²", "family": "thinner and thicker dipole layers between amorphous silica and largely crystalline hafnia", "design": {"dopant": "Y", "codopant": null, "share": 50, "cations": 12}, "added_cations_1e14_per_cm2": {"Y": 10.88}, "method": "Learned potentials made this structure. NEP89 quenched the two films, and PET-MAD relaxed them, and then, with every mass set to 25 u, melted the middle of the stack at 5000 K, held it at 3200 K for 4.5 ps, cooled it to 1400 K in 9 ps and then to 100 K, and relaxed it. r²SCAN at 500 eV (PAW, Γ point, dipole correction) then relaxed it for up to 12 steps, towards 0.12 eV/Å. Atoms tagged 0 stayed where the potentials put them, and those tagged 2 moved as one body. The undoped stacks' and crystalline oxides' values were calculated beforehand in the DFT code, with the same PAW files. A threshold shift is the vacuum step of a blank, which is the same stack with a layer of HfO₂, less this stack's. The blank's layer has as many cations as this one. What HSE06 adds to the blank is taken from a blank with eight. No cell was tested for whether bonds still join the silica to the hafnia.", "check_against_measurements": "At this dose the method failed its check. With La, Al and Y, mean shifts from the blank were 0.37 V off, where predicting no shift gives 0.29, though the three came out in the measured order. From the stack with no layer, which wasn't the check's zero, they were 0.20 V off. The measured values were interpolated or scaled from other doses, and the other elements and quantities are unchecked at this one. Measured with Y alone, in other stacks: −0.14 V for 0.1 nm of its oxide, and −0.22 V for 0.7 nm (Zheng et al., IEEE Transactions on Electron Devices, 2022).", "limits": "There is no silicon channel, gate metal or fixed charge, and the layer was put at the interface by hand. The potentials have no explicit long-range electrostatics. PET-MAD's energies favour large dipoles more than r²SCAN's do, so it probably exaggerates differences between layers. The slab's free faces can set its gap. The melt's height is fixed by an assumed volume for each oxide, which the added thickness mostly repeats.", "note": "This is one small glass. Its step scatters from glass to glass by 0.6 to 1.2 V, depending on the layer, so only the mean of many is a prediction. A state's shares are as the DFT code divides it among the atoms, and another division would give other shares.", "zero_of_the_shifts": "The blank only adds HfO₂ to HfO₂, which should shift nothing, yet its vacuum step lies 0.41 ± 0.05 V from that of the stack with no layer, for an unknown cause. So the zero of these shifts is unsure by about that much, and those from the blank were mostly more negative than the measured ones.", "threshold_shift_of_all_cells_V": {"mean": -0.667, "standard_error": 0.079, "cells": 128, "mean_from_the_stack_with_no_layer": -0.257}, "r2SCAN": {"vacuum_step_hafnia_less_silica_eV": -1.143, "slab_gap_eV": 4.466, "highest_filled_state_shares": {"O": 0.95, "Si": 0.0, "Hf": 0.04, "Y": 0.0}, "lowest_empty_state_shares": {"O": 0.6, "Si": 0.03, "Hf": 0.11, "Y": 0.26}, "threshold_shift_V": -0.574, "largest_force_left_eV_per_angstrom": 0.053, "dopants": {"Y": {"effective_coordination_number": 5.09, "oxygen_bond_angstrom": 2.258, "share_of_its_oxygens_on_Si": 0.49, "share_of_its_oxygens_on_Hf": 0.41}}, "Si_O_Si_bridges": 41, "oxygens_on_one_Si": 15, "O_O_bonds": 0}, "structure_from_the_learned_potentials": {"cell_angstrom": [10.5, 10.5, 30.0], "elements": "O O Si O O O O O O Si Si Si Si O O Si O Si O O O Si Si O O Si O O Si O O O O Si O Si Si O O Si O O O O O O O O Si O O O Si O O O O Si Si Si Si O Si Si O O O O O Si O O Hf O O Hf O Hf Hf O O O Hf Hf O O Hf O Hf O Hf O O O Hf O Hf O O O O O Hf O O O O O O O O O O O O O O O O Hf O O Hf Hf O O O Hf O O Hf Hf O O O Hf O O Hf Hf O Hf Hf Hf O O O O O Y O Y Y O Y O Y O Y O O Y O O O Y O O Y Y Y O Y O", "tags": "110010010100100011101110111010101001111001101001011001010110000100111010212121212121211122222212111112212222111211112111111211222211222212212122111111111111111111111111111111", "positions_angstrom": [[1.538, 1.957, 10.294], [4.605, 8.612, 9.648], [0.344, 5.976, 5.944], [9.718, 9.804, 5.133], [3.319, 2.138, 12.243], [4.152, 6.838, 7.631], [7.251, 0.693, 5.017], [1.164, 0.345, 14.892], [0.529, 8.757, 7.251], [7.147, 0.43, 11.042], [0.458, 9.596, 8.623], [3.5, 6.407, 6.204], [2.851, 5.21, 10.966], [6.832, 5.11, 6.494], [0.654, 3.058, 7.676], [5.507, 4.121, 6.362], [6.907, 0.097, 9.475], [9.087, 8.684, 10.733], [7.837, 5.658, 8.84], [6.113, 8.684, 7.636], [4.022, 1.695, 9.627], [4.602, 3.215, 9.336], [7.431, 6.011, 10.345], [4.323, 5.068, 5.747], [0.516, 0.09, 12.357], [1.436, 9.308, 11.571], [1.24, 5.165, 11.096], [5.189, 3.599, 7.87], [0.475, 2.085, 8.978], [5.562, 2.706, 5.49], [7.826, 4.724, 11.3], [8.28, 10.356, 7.22], [7.761, 1.988, 11.456], [6.818, 10.139, 7.903], [4.544, 0.043, 5.1], [2.992, 1.386, 10.871], [0.658, 4.253, 14.705], [4.754, 8.016, 12.326], [9.484, 9.139, 9.248], [5.759, 1.071, 5.654], [3.595, 9.379, 7.251], [5.892, 6.434, 10.492], [5.842, 3.391, 10.353], [9.48, 6.137, 6.874], [9.321, 1.358, 13.828], [8.721, 3.647, 7.224], [3.735, 7.748, 5.242], [1.443, 9.276, 9.872], [0.486, 8.895, 5.617], [9.687, 2.433, 9.828], [8.341, 7.245, 10.878], [1.92, 6.02, 6.422], [4.563, 8.34, 8.055], [5.915, 0.301, 12.016], [1.916, 9.595, 5.172], [3.408, 4.19, 9.824], [0.292, 7.362, 5.048], [4.657, 7.48, 10.816], [6.88, 3.405, 11.552], [8.717, 0.44, 5.749], [3.476, 9.358, 5.623], [0.119, 4.393, 5.465], [10.071, 3.192, 6.459], [10.365, 0.08, 13.928], [9.642, 1.796, 5.747], [0.574, 0.648, 8.247], [2.0, 8.164, 12.658], [2.871, 10.334, 11.468], [3.497, 5.088, 12.468], [8.234, 5.179, 7.361], [8.323, 9.89, 11.488], [5.866, 0.78, 7.25], [6.637, 5.893, 23.456], [6.925, 3.506, 16.216], [4.889, 7.006, 23.166], [6.669, 6.886, 19.566], [6.636, 4.52, 24.929], [4.849, 4.132, 20.842], [1.39, 3.229, 24.557], [8.359, 8.074, 19.32], [3.139, 4.52, 24.927], [6.606, 0.421, 21.32], [8.389, 8.479, 24.552], [3.185, 1.504, 19.316], [1.391, 9.734, 22.97], [3.027, 3.083, 20.72], [8.414, 4.203, 20.844], [8.186, 2.995, 19.006], [3.137, 5.893, 23.454], [3.138, 9.77, 24.928], [10.138, 0.646, 23.452], [10.138, 4.522, 24.929], [3.139, 2.079, 24.983], [6.639, 7.329, 24.981], [1.425, 9.497, 20.878], [1.39, 4.484, 22.973], [10.133, 6.981, 19.6], [10.181, 5.662, 21.329], [4.874, 5.548, 19.466], [1.358, 5.535, 19.248], [6.593, 8.373, 21.067], [8.387, 4.484, 22.974], [8.389, 3.229, 24.556], [1.778, 2.677, 18.24], [10.139, 2.081, 24.981], [3.138, 7.328, 24.979], [4.889, 1.758, 23.166], [10.139, 7.332, 24.98], [8.556, 5.552, 19.38], [3.189, 8.355, 21.105], [1.798, 8.168, 16.205], [8.387, 9.734, 22.968], [8.178, 0.332, 19.286], [10.16, 8.396, 21.046], [3.062, 0.549, 17.235], [3.24, 0.417, 21.262], [8.388, 7.008, 23.165], [3.11, 5.592, 21.321], [6.716, 5.619, 21.245], [6.62, 1.641, 19.634], [4.866, 8.133, 19.153], [6.627, 3.07, 21.082], [1.568, 1.612, 16.502], [6.638, 0.643, 23.456], [10.075, 0.367, 21.291], [10.397, 0.769, 17.181], [10.138, 9.772, 24.922], [1.39, 8.479, 24.553], [4.888, 9.731, 22.972], [1.39, 1.76, 23.166], [8.364, 9.51, 20.842], [1.369, 4.312, 20.865], [4.889, 4.482, 22.971], [6.639, 2.079, 24.982], [6.639, 9.77, 24.928], [4.889, 8.477, 24.555], [4.988, 2.922, 19.004], [8.388, 1.76, 23.165], [3.138, 0.643, 23.457], [3.182, 6.874, 19.667], [1.388, 7.009, 23.164], [4.898, 9.51, 20.836], [10.138, 5.894, 23.457], [4.889, 3.228, 24.554], [6.712, 6.068, 17.615], [5.073, 1.483, 14.581], [10.231, 3.172, 20.739], [3.28, 6.694, 10.493], [3.419, 6.551, 17.603], [4.05, 3.405, 13.844], [6.297, 3.475, 13.051], [10.085, 1.496, 19.294], [3.689, 8.877, 16.997], [10.318, 4.108, 13.322], [10.437, 9.099, 16.526], [1.476, 8.081, 19.252], [1.412, 6.111, 16.892], [4.362, 8.744, 14.993], [7.098, 2.123, 14.595], [1.495, 0.349, 19.443], [1.346, 5.778, 14.528], [4.35, 10.242, 13.309], [4.976, 0.359, 19.265], [10.052, 7.019, 17.481], [10.307, 4.36, 16.095], [8.405, 4.645, 17.335], [10.427, 8.328, 11.56], [4.224, 5.154, 15.222], [3.569, 6.933, 13.968], [10.186, 2.336, 11.892], [0.389, 6.407, 12.547], [9.671, 9.246, 14.515], [5.037, 4.824, 17.234], [1.846, 3.145, 14.998]]}, "structure_after_r2SCAN": {"cell_angstrom": [10.5, 10.5, 30.0], "elements": "O O Si O O O O O O Si Si Si Si O O Si O Si O O O Si Si O O Si O O Si O O O O Si O Si Si O O Si O O O O O O O O Si O O O Si O O O O Si Si Si Si O Si Si O O O O O Si O O Hf O O Hf O Hf Hf O O O Hf Hf O O Hf O Hf O Hf O O O Hf O Hf O O O O O Hf O O O O O O O O O O O O O O O O Hf O O Hf Hf O O O Hf O O Hf Hf O O O Hf O O Hf Hf O Hf Hf Hf O O O O O Y O Y Y O Y O Y O Y O O Y O O O Y O O Y Y Y O Y O", "tags": "110010010100100011101110111010101001111001101001011001010110000100111010212121212121211122222212111112212222111211112111111211222211222212212122111111111111111111111111111111", "positions_angstrom": [[1.57, 1.934, 10.261], [4.613, 8.622, 9.635], [0.344, 5.976, 5.944], [9.718, 9.804, 5.133], [3.429, 2.059, 12.156], [4.152, 6.838, 7.631], [7.251, 0.693, 5.017], [1.469, 0.187, 14.592], [0.529, 8.757, 7.251], [7.195, 0.421, 11.034], [0.458, 9.596, 8.623], [3.5, 6.407, 6.204], [2.89, 5.196, 10.905], [6.832, 5.11, 6.494], [0.654, 3.058, 7.676], [5.507, 4.121, 6.362], [6.934, 0.096, 9.471], [9.097, 8.671, 10.712], [7.841, 5.681, 8.822], [6.113, 8.684, 7.636], [4.034, 1.643, 9.537], [4.623, 3.162, 9.314], [7.416, 6.018, 10.319], [4.323, 5.068, 5.747], [0.548, 0.017, 12.193], [1.484, 9.239, 11.469], [1.286, 5.106, 11.053], [5.189, 3.599, 7.87], [0.494, 2.084, 8.966], [5.562, 2.706, 5.49], [7.841, 4.724, 11.238], [8.28, 10.356, 7.22], [7.824, 1.969, 11.46], [6.818, 10.139, 7.903], [4.544, 0.043, 5.1], [3.027, 1.33, 10.796], [0.737, 4.12, 14.479], [4.744, 8.017, 12.256], [9.484, 9.166, 9.24], [5.759, 1.071, 5.654], [3.595, 9.379, 7.251], [5.873, 6.404, 10.45], [5.877, 3.294, 10.319], [9.48, 6.137, 6.874], [9.479, 1.228, 13.804], [8.721, 3.647, 7.224], [3.735, 7.748, 5.242], [1.492, 9.202, 9.79], [0.486, 8.895, 5.617], [9.701, 2.423, 9.807], [8.312, 7.257, 10.857], [1.92, 6.02, 6.422], [4.563, 8.34, 8.055], [5.967, 0.32, 12.005], [1.916, 9.595, 5.172], [3.441, 4.142, 9.8], [0.292, 7.362, 5.048], [4.644, 7.46, 10.768], [6.934, 3.386, 11.496], [8.717, 0.44, 5.749], [3.476, 9.358, 5.623], [0.119, 4.393, 5.465], [10.071, 3.192, 6.459], [10.537, -0.034, 13.801], [9.642, 1.796, 5.747], [0.574, 0.648, 8.247], [2.014, 8.101, 12.559], [2.904, 10.28, 11.376], [3.59, 5.107, 12.376], [8.234, 5.179, 7.361], [8.36, 9.877, 11.49], [5.866, 0.78, 7.25], [7.017, 5.933, 23.095], [7.123, 3.566, 15.983], [5.268, 7.047, 22.804], [7.044, 6.941, 19.22], [7.016, 4.56, 24.567], [5.214, 4.173, 20.509], [1.77, 3.27, 24.195], [8.77, 8.13, 18.928], [3.519, 4.561, 24.566], [6.971, 0.466, 20.958], [8.768, 8.52, 24.191], [3.553, 1.551, 18.943], [1.771, 9.775, 22.608], [3.381, 3.132, 20.339], [8.767, 4.238, 20.502], [8.528, 3.051, 18.666], [3.517, 5.933, 23.092], [3.518, 9.81, 24.567], [10.518, 0.687, 23.091], [10.518, 4.563, 24.568], [3.518, 2.12, 24.621], [7.018, 7.37, 24.62], [1.774, 9.56, 20.514], [1.77, 4.524, 22.611], [10.51, 6.984, 19.261], [10.55, 5.698, 20.971], [5.258, 5.611, 19.168], [1.762, 5.584, 18.952], [6.983, 8.427, 20.693], [8.766, 4.525, 22.612], [8.768, 3.269, 24.194], [2.168, 2.721, 17.795], [10.518, 2.122, 24.619], [3.517, 7.369, 24.617], [5.268, 1.798, 22.804], [10.518, 7.373, 24.619], [8.886, 5.61, 19.057], [3.537, 8.418, 20.763], [2.198, 7.897, 15.767], [8.766, 9.774, 22.607], [8.517, 0.383, 18.924], [10.541, 8.426, 20.686], [3.353, 0.469, 16.94], [3.644, 0.474, 20.895], [8.768, 7.049, 22.803], [3.488, 5.617, 20.99], [7.092, 5.66, 20.905], [6.977, 1.692, 19.285], [5.226, 8.191, 18.835], [6.988, 3.108, 20.746], [1.863, 1.509, 16.175], [7.018, 0.684, 23.094], [10.424, 0.406, 20.919], [10.779, 0.608, 16.913], [10.517, 9.813, 24.56], [1.769, 8.52, 24.191], [5.268, 9.771, 22.61], [1.77, 1.801, 22.804], [8.746, 9.554, 20.47], [1.735, 4.33, 20.544], [5.269, 4.522, 22.609], [7.019, 2.12, 24.62], [7.019, 9.811, 24.566], [5.269, 8.517, 24.193], [5.347, 2.991, 18.664], [8.768, 1.801, 22.803], [3.518, 0.684, 23.095], [3.539, 6.916, 19.376], [1.768, 7.05, 22.802], [5.269, 9.572, 20.478], [10.517, 5.935, 23.095], [5.269, 3.269, 24.193], [7.029, 6.163, 17.276], [5.129, 1.518, 14.523], [10.597, 3.219, 20.358], [3.274, 6.679, 10.395], [3.78, 6.58, 17.376], [4.128, 3.414, 13.704], [6.358, 3.485, 12.99], [10.411, 1.542, 18.919], [4.003, 8.82, 16.788], [10.247, 4.028, 13.196], [10.873, 8.876, 16.302], [1.832, 8.186, 18.841], [1.883, 5.84, 16.605], [4.605, 8.755, 14.808], [7.173, 2.071, 14.462], [1.847, 0.478, 19.157], [1.376, 5.648, 14.296], [4.357, 10.284, 13.24], [5.347, 0.416, 18.888], [10.464, 6.821, 17.155], [10.552, 4.138, 15.948], [8.702, 4.722, 17.027], [10.458, 8.265, 11.462], [4.068, 5.077, 15.205], [3.537, 7.002, 13.883], [10.236, 2.243, 11.846], [0.34, 6.334, 12.435], [9.929, 9.095, 14.386], [5.36, 4.832, 16.977], [1.936, 3.006, 14.604]]}, "run_times": ["melt and quench of 2 cells with the learned potential PET-MAD, 64 runs (174 atoms): 2,222 to 5,512 s each on 4 vCPUs (AMD EPYC, Intel Xeon).", "r²SCAN relaxation, 128 runs (174 atoms): 111 to 937 s each on 16 vCPUs (AMD EPYC, Intel Xeon).", "HSE06 single point, 4 runs (174 atoms): 446 to 554 s each on 16 vCPUs (AMD EPYC)."]}